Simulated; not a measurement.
{"step": "C2H5* → CH3* + CH2*", "face": "Mo(111)", "about": "Part of a network of reactions for the thermal atomic layer deposition of Mo on itself. The slab was cut from the crystal at rev-vdW-DF2's lattice (a = 3.149 Å), and is 9.7 Å thick, with its lowest 50% of atoms held. In rev-vdW-DF2 its surface energy is 8% above that of the lowest face that was tried, (110). In rev-vdW-DF2's tests of this slab with Cl, CO and an adatom, a finer k-mesh than the energies' moved an energy of adsorption by up to 0.03 eV (1.5%), a wider cell (where the site was the same) by 0.010 eV (0.6%), and more held layers by 0.06 eV (3.7%), where the percentages are of those energies' mean size.", "method": "Plane-wave PAW DFT in our DFT code. rev-vdW-DF2 made the structures and vibrations, from starts that learned potentials proposed, and r²SCAN+rVV10, optB88-vdW and RPBE are single points on those structures. optB88-vdW is close kin to rev-vdW-DF2, so their agreement shows little, and RPBE has no dispersion, so it binds large fragments too weakly. A star marks what is adsorbed. Each fragment is alone in its cell on a clean face, where a film that grows is crowded and rough. Energies are electronic, with no zero-point energy unless they say so. The slab is Mo84, with its lowest 42 atoms held, in a cell of 1.20 nm² by 27.5 Å, with a dipole correction. Its k-mesh is 2×2 shifted for structures and 3×3 shifted for energies, which are extrapolated from a Gaussian smearing of 0.2 eV. Each energy had a search for lower electronic states. rev-vdW-DF2's also tested for a magnet, and the other methods have spin only where it found one. Wavenumbers are with the slab held still, so by the reduced mass the stretch of a bond to one of its atoms is too low, by up to about half where that atom is much the lighter. Reactants and products are each at their lowest found, and apart, from runs that aren't among those timed here. Atoms count as bonded within 1.22 times the sum of their covalent radii plus 0.1 Å, and hollows of different stacking aren't told apart.", "search": "The learned potential PET-MAD began 18 scans and 40 guesses with the bonds half made, and refined the lowest, which it also tried at 24 other places. Another learned potential climbed from 32 copies of the lowest tops. DFT tried 2 of the lowest paths, and a lower one may exist. Moves between sites and conformers are taken to be faster than the step. One calculator jumped between all these structures, which is the likely cause of any warning on its trajectory's energy.", "known_errors": ["Against 15 barriers of small molecules on Ru, Rh, Ir and NiAl, derived from measurements (three are those of functionals that match molecular beams, one of them RPBE), the mean absolute error was 0.41 eV (46% of the mean size) in rev-vdW-DF2, 0.50 (55%) in r²SCAN+rVV10, 0.35 (39%) in optB88-vdW and 0.16 (18%) in RPBE. On average rev-vdW-DF2 put the 7 from the gas 0.56 eV (77%) too low, the 5 splittings on the surface 0.29 eV (31%) too low and the 3 recombinations 0.28 eV (22%) too high. In rev-vdW-DF2, 29 differences between them of over 0.2 eV (0.87 on average) were 58% off, and 86% had the right sign. So rev-vdW-DF2 missed our pass mark (0.2 eV and 25%, with differences under 50% off and 85% right in sign). RPBE met it. Trends between faces are barely tested. No measured case had a halogen, a precursor or a large ligand, or was on Mo or a silicide.", "A random 162 steps were searched again on PET-MAD alone, about three times as hard and from another seed. In rev-vdW-DF2 its top was over 0.1 eV lower (about 14% of a typical barrier) in 24, and that much higher in 11. Only 10 of the lower ones were converged saddles that lead to the products, and those were at most 0.5 eV lower.", "As a test of the program alone, VASP made r²SCAN+rVV10 single points on the same structures for 1099 steps of smaller fragments without spin. Its barriers differed from our DFT code's by a mean 0.004 eV (0.6% of their mean size), and by at most 0.03."], "outcome": "The top is a saddle that was converged on DFT's forces, with a negative curvature along its mode. DFT relaxations from its two sides gave the structures before and after it. Those could stop at 0.05 eV/Å, so either may be a shelf and no true minimum.", "top_above_the_reactants_eV": {"rev-vdW-DF2": 1.07, "r²SCAN+rVV10": 1.17, "optB88-vdW": 1.07, "RPBE": 1.04, "range": "0.13 eV, 12% of their mean size (0.10 eV without RPBE)"}, "reaction_energy_eV": {"rev-vdW-DF2": -0.1, "r²SCAN+rVV10": -0.12, "optB88-vdW": -0.08, "RPBE": -0.06, "range": "0.06 eV, of values near zero (0.04 eV without RPBE)", "signs": "agree"}, "rates": {"about": "By transition-state theory, at kT/h over the highest in free energy of the top and the two sides, with no tunnelling, diffusion or count of equivalent paths. Where two fragments meet, a constant is per site, and is to be multiplied by both coverages. The adsorbate's atoms vibrate harmonically on a rigid slab, with imaginary modes and those under 50 cm⁻¹ raised to that, which understates the entropy of what is loosely bound.", "°C": [200, 300, 400], "forward": {"rev-vdW-DF2_zero_point_change_to_the_top_eV": -0.09, "rev-vdW-DF2_prefactor_over_the_top_at_300_°C_per_s": "7.0e+12", "log10_rate_constant_per_s": {"rev-vdW-DF2": [2.3, 4.2, 5.6], "r²SCAN+rVV10": [1.3, 3.4, 4.8], "optB88-vdW": [2.3, 4.2, 5.6], "RPBE": [2.6, 4.5, 5.8], "range": [1.3, 1.1, 1.0], "range_without_RPBE": [1.0, 0.8, 0.8]}}, "backward": {"rev-vdW-DF2_zero_point_change_to_the_top_eV": 0.05, "rev-vdW-DF2_prefactor_over_the_top_at_300_°C_per_s": "7.7e+12", "log10_rate_constant_per_s": {"rev-vdW-DF2": [-0.1, 2.2, 3.8], "r²SCAN+rVV10": [-1.4, 1.1, 2.9], "optB88-vdW": [0.1, 2.4, 3.9], "RPBE": [0.6, 2.8, 4.3], "range": [2.0, 1.7, 1.4], "range_without_RPBE": [1.5, 1.3, 1.0]}}}, "in_rev-vdW-DF2": {"apart": {"C2H5*": "C to 1 Mo", "CH2*": "C to 3 Mo", "CH3*": "C to 3 Mo"}, "along_the_path": {"before": {"eV_against_the_top_on_the_structures_mesh": -0.84, "parting_C1–C4_Å": 1.54, "bonded": "C to 2 Mo; C to 1 Mo; H to 1 Mo"}, "top": {"eV_against_the_top_on_the_structures_mesh": 0.0, "parting_C1–C4_Å": 2.16, "bonded": "C to 3 Mo; C to 1 Mo; H to 1 Mo"}, "after": {"eV_against_the_top_on_the_structures_mesh": -1.19, "parting_C1–C4_Å": 4.4, "bonded": "C to 3 Mo; C to 1 Mo"}}, "at_the_top": {"bonds_to_the_slab_Å": {"C1–Mo(s)": [2.15, 2.43, 2.67], "C4–Mo(s)": [2.17], "H5–Mo(s)": [2.14]}, "own_bonds_Å": {"C1–H2": 1.1, "C1–H3": 1.12, "C4–H5": 1.14, "C4–H6": 1.1, "C4–H7": 1.09}, "bader_charge_e": -0.72, "bader_charges_e": {"C1": -0.52, "H2": 0.01, "H3": -0.02, "C4": -0.28, "H5": -0.0, "H6": 0.04, "H7": 0.05}, "work_function_eV": {"clean": 4.27, "with_it": 3.91}, "d_band_centre_of_the_bonded_atoms_when_clean_eV": -0.13, "largest_move_of_a_slab_atom_Å": 0.2, "wavenumbers_cm-1": "374i 84 149 163 200 377 440 548 621 730 878 969 1142 1300 1314 1399 2584 2763 2957 2973 3076", "structure_Å": "C1 0.00 0.00 1.33; H2 0.29 -0.70 2.13; H3 0.23 1.04 1.67; C4 -1.91 0.04 2.33; H5 -2.91 0.52 2.07; H6 -2.06 -0.99 2.68; H7 -1.47 0.66 3.12; Mo(s) 0.33 -0.69 -0.68; Mo(s) -2.15 -0.17 0.19; Mo(s) 1.98 1.25 0.04"}}, "run_times": ["a search for a fragment's poses with the learned potential PET-MAD (91 atoms): 170 s on 16 vCPUs (AMD EPYC).", "a search for a step's saddles with the learned potential PET-MAD (91 atoms): 676 s on 16 vCPUs (AMD EPYC).", "rev-vdW-DF2 search for a saddle and its ends in our DFT code, with the learned potential PET-MAD choosing the steps (91 atoms): 2,688 s on 16 vCPUs (Intel Xeon).", "rev-vdW-DF2 relaxation of a slab in our DFT code (84 atoms): 71 s on 16 vCPUs (Intel Xeon).", "rev-vdW-DF2 single point on a slab in our DFT code, with a search for lower electronic states, 3 runs (84 to 91 atoms): 73 to 595 s each on 16 vCPUs (AMD EPYC, Intel Xeon).", "r²SCAN+rVV10 single point on a slab in our DFT code, with a search for lower electronic states, 2 runs (84 to 91 atoms): 220 to 299 s each on 16 vCPUs (AMD EPYC).", "optB88-vdW single point on a slab in our DFT code, with a search for lower electronic states, 2 runs (84 to 91 atoms): 70 to 97 s each on 16 vCPUs (AMD EPYC).", "RPBE single point on a slab in our DFT code, with a search for lower electronic states, 2 runs (84 to 91 atoms): 80 to 263 s each on 16 vCPUs (AMD EPYC, Intel Xeon).", "searches for saddles and their ends with a learned potential, and not DFT (91 atoms): 21 s on one shared H100.", "rev-vdW-DF2 force constants of an adsorbate by finite differences in our DFT code, 2 runs (91 atoms): 708 to 1,371 s each on 16 vCPUs (AMD EPYC, Intel Xeon)."]}